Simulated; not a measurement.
{"formula": "MnIrGe", "space_group": "Pnma", "property": "magnetic ground state among collinear orders", "method": {"name": "r²SCAN", "program": "dft", "known_error": "On metals of V to Ni other than oxides and halides in our tests, it told rightly whether a magnet has a net moment or is an antiferromagnet in 82 of 96, made strong magnets' net moments 14% too large on average, and gave moments to 13 of 22 that have no magnetic order. Its competing phases and elements may have used any of our builds. Put on one zero, their energies agreed within 0.13 meV per atom in nine of ten, but about one magnetic run in fifty ended in another state."}, "notes": ["The moments are spins alone, and a site's is that within a sphere whose radius is about 0.4 of its atom's shortest bond.", "The values with spin–orbit coupling rest on a further run, with no atom moved and the spins started along c. All the others leave it out.", "The polarisation is averaged over about 0.1 eV.", "Moments that are too large can reverse the polarisation's sign, as they do in iron.", "In our tests r²SCAN made most magnetic metals' net moments too large, a few by over half. A weak moment can be several times too large, and even a large one may not be real.", "r²SCAN's large moments on Mn made several metals' volumes over 5% too large in our tests."], "caution": "Some of these results are doubtful; see the notes after them.", "values": {"magnetic_order": "ferromagnetic", "kind_of_order_is_decided_in_this_method": true, "net_moment_μB_per_formula_unit": 4.01, "magnetisation_T": 1.02, "site_moments_μB": {"Mn": 3.97, "Ir": 0.15, "Ge": -0.05}, "spin_polarisation_at_fermi_level_percent": 38, "with_spin_orbit": {"sizes_of_spin_moments_μB": {"Mn": 3.96}, "net_spin_moment_μB_per_formula_unit": 4.01}, "without_it_on_the_same_k_points": {"sizes_of_spin_moments_μB": {"Mn": 3.96}, "net_spin_moment_μB_per_formula_unit": 4.01}, "list_of_orders": [{"order": "parallel spins", "energy_meV_per_magnetic_atom": 0}, {"order": "spins opposed in half of the Mn–Mn pairs at 3.27 Å, all at 3.36 Å and all at 7.36 Å", "energy_meV_per_magnetic_atom": 16.4}, {"order": "spins opposed in half of the Mn–Mn pairs at 3.27 Å, none at 3.36 Å and none at 7.36 Å", "energy_meV_per_magnetic_atom": 37}, {"order": "spins opposed in all of the Mn–Mn pairs at 3.27 Å, half at 3.36 Å and all at 7.36 Å", "energy_meV_per_magnetic_atom": 69}]}, "structure": {"cell": {"a": 6.244, "b": 3.979, "c": 7.35}, "sites": [["Mn", "4c", 0.0291, 0.25, 0.1821], ["Ir", "4c", 0.1651, 0.25, 0.5565], ["Ge", "4c", 0.274, 0.25, 0.8728]], "relaxed_in": "r²SCAN", "starting_structure": "a calculated one from the Materials Project"}, "ground_state": {"method": "r²SCAN", "program": "dft", "energy_above_hull_meV_per_atom": 7}, "notes_on_the_results": {"notes": ["By their coarse meshes of k-points, the list's energies can be several meV off.", "The crystal lies 7 meV per atom above another structure of this formula, one built by analogy with a form of MnRhGe, in space group Ima2.", "This is the lowest state found from 13 collinear starts. The list's distances and energies, per Mn, are from rougher runs with fewer k-points, on the structure relaxed from parallel spins. With the two compared states relaxed and with the full k-points, the best other state lies 7.7 meV per Mn higher. The list leaves out further states, from +75 up."]}}